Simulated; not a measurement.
{"formula": "Zr3NiIr2GaAl2", "space_group": "Amm2", "property": "Mössbauer parameters", "of": {"nucleus": "193Ir"}, "method": {"name": "r²SCAN", "program": "dft", "known_error": "These runs use's own PAW data, which differ from the ground state's."}, "notes": ["Spin–orbit coupling is left out, which can move the gradients at and beside Ir. In our tests it moved some heavy elements' by next to nothing, and Bi's in Bi₂Se₃ by over half."], "structure": {"cell": {"a": 3.458, "b": 12.253, "c": 7.122}, "sites": [["Zr", "2a", 0, 0, 0], ["Zr", "4d", 0, 0.2002, 0.3921], ["Ni", "2a", 0, 0, 0.5944], ["Ir", "4e", 0.5, 0.1685, 0.0907], ["Ga", "2b", 0.5, 0, 0.3445], ["Al", "4e", 0.5, 0.1231, 0.7193]], "relaxed_in": "r²SCAN", "starting_structure": "a calculated one from the Open Quantum Materials Database"}, "values": {"sites": {"Ir": {"isomer_shift_mm_per_s": 1.88, "quadrupole_splitting_mm_per_s": 6.65, "Vzz_1e21_V_per_m2": 43.0, "asymmetry": 0.15, "Vzz_axis": "along a"}}}, "ground_state": {"method": "r²SCAN", "program": "dft", "energy_above_hull_meV_per_atom": 19, "magnetic_order": "none"}, "notes_on_the_results": {"notes": ["The parameters are for atoms at rest. Velocities are for the γ ray of 73 keV. The splitting has the sign of eQVzz, for the ground level's tabulated quadrupole moment Q of +751 mb (Stone, IAEA, INDC(NDS)-0833, 2021).", "By Löwdin's projections in the DFT code, Ir's d orbitals hold 8.02 electrons, and dxy + dx²−y² − (dxz + dyz)/2 − dz² is +0.01, with z along the axis of Vzz. These counts move charge from anions to cations, so they compare only between sites with like neighbours, and to about 0.03 electron. A positive imbalance makes Vzz more positive, but uneven p orbitals, which aren't counted, often outweigh it.", "The isomer shift is against Ir metal, from the density at the nucleus by a straight line that is fitted to the measured shifts of 7 sites. So few sites make the known error itself unsure, and five of them are complex ions, which we calculated in salts of our own choice."]}, "run_times": {"this_property": ["r²SCAN single point with electric field gradients (9 atoms, 2,880 k-points): 5.3 min on 4 vCPUs (Intel Xeon).", "r²SCAN single point with electric field gradients on a coarser k-mesh as a check (9 atoms, 1,248 k-points): 87 s on 4 vCPUs (Intel Xeon).", "r²SCAN single point (9 atoms, 576 k-points): 59 s on 4 vCPUs (AMD EPYC).", "Together these used 31 vCPU-minutes."]}}